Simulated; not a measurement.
{"formula": "NH4FePO4·H2O", "space_group": "Pc", "property": "magnetic ordering temperature, exchange couplings and magnons", "method": {"name": "r²SCAN+U+rVV10 (U = 2.5 eV on Fe) fit to collinear orders' energies, with a classical Monte Carlo", "program": "The DFT code and UppASD 6.0.2", "known_error": "On oxides and fluorides with a U it was mostly too low, and came within a quarter of the measured ordering temperature for 7 of 9 in our first test but only 1 of 11 in a second, where it gave 0.1 to 2 times the measured one, and it was far too high for a ferromagnetic iodide."}, "notes": ["The couplings are from the energies of collinear orders, with the relaxed crystal held. 13 runs were made, in cells of up to 112 atoms. The k-meshes have 12 to 24 points.", "The magnons are from linear spin-wave theory without anisotropy.", "The Curie–Weiss temperature is much rougher than an ordering temperature, and can have the wrong sign where couplings compete.", "A coupling's neighbours are the number of such pairs that an atom of its first site has, on average.", "With the same couplings, quantum spins S would have mean-field and Curie–Weiss temperatures (S + 1)/S times as large as these classical ones.", "With a U the couplings and magnons may still be too strong. Classical spins order too low, which can hide that in the temperature.", "The remaining notes are on the crystal's structure and ground state.", "In our tests on oxides, the gap in r²SCAN with a U missed measured ones by 0.5 eV on average, and was about as often too wide as too narrow.", "r²SCAN+U+rVV10 can choose the wrong magnetic order, or give one to a crystal that really has none.", "With a U, an order of the d orbitals can distort a crystal far more than it really does."], "caution": "Some of these results are doubtful; see the notes after them.", "structure": {"cell": {"a": 4.783, "b": 8.753, "c": 7.186, "beta": 128.32}, "sites": [["N", "2a", 0, 0.0298, 0], ["H", "2a", 0.1129, 0.1113, 0.1294], ["H", "2a", 0.1993, 0.0323, 0.5151], ["H", "2a", 0.3421, 0.2915, 0.8522], ["H", "2a", 0.5227, 0.3069, 0.1232], ["H", "2a", 0.8352, 0.0808, 0.8338], ["H", "2a", 0.8423, 0.0421, 0.5157], ["Fe", "2a", 0.8782, 0.4777, 0.0147], ["P", "2a", 0.4434, 0.3018, 0.513], ["O", "2a", 0.1393, 0.3256, 0.5245], ["O", "2a", 0.3616, 0.3711, 0.2849], ["O", "2a", 0.5257, 0.1306, 0.5294], ["O", "2a", 0.5702, 0.2847, 0.0113], ["O", "2a", 0.7869, 0.3891, 0.7205]], "relaxed_in": "r²SCAN+U+rVV10 (U = 2.5 eV on Fe)", "starting_structure": "a calculated one from the Materials Project"}, "values": {"neel_temperature_K": 11, "mean_field_temperature_K": 45, "curie_weiss_temperature_K": -51, "model_keeps_the_order": true, "magnon_bandwidth_meV": 6.2, "fastest_magnon_speed_km_per_s": 3.5, "slowest_magnon_speed_km_per_s": 0.07, "mean_spins_with_what_they_induce_μB": {"Fe": 4.0}, "chief_couplings": [{"pair": "Fe–Fe", "distance_Å": 3.61, "neighbours": 2, "spins": "opposed", "J_meV": -5.46}, {"pair": "Fe–Fe", "distance_Å": 3.82, "neighbours": 2, "spins": "parallel", "J_meV": -0.34}, {"pair": "Fe–Fe", "distance_Å": 4.78, "neighbours": 2, "spins": "opposed", "J_meV": -0.04}, {"pair": "Fe–Fe", "distance_Å": 5.65, "neighbours": 2, "spins": "opposed", "J_meV": -0.69}, {"pair": "Fe–Fe", "distance_Å": 7.19, "neighbours": 2, "spins": "parallel", "J_meV": -0.01}, {"pair": "Fe–Fe", "distance_Å": 8.75, "neighbours": 2, "spins": "opposed", "J_meV": 0.0}]}, "measured": ["Measured on NH4FePO4(H2O) (Pmn21): Curie-Weiss temperature -65 K.", "Measured on NH4FePO4(H2O) (Pmn21): Néel temperature 26 K."], "ground_state": {"method": "r²SCAN+U+rVV10", "program": "dft", "energy_above_hull_meV_per_atom": 0, "magnetic_order": "antiferromagnetic"}, "notes_on_the_results": {"notes": ["They are fitted to E = −Σ J e·e over pairs of unit vectors, so a positive J favours parallel spins. There are 6 couplings, out to 8.8 Å, which take in those of longer bonds. The fit misses the energies by 0.00 meV per spin, where those energies span 12 meV per spin.", "All of one atom's couplings add up to: Fe +11.7 meV. In such a sum each counts as positive where it favours this order. In the model, parallel spins lie 12 meV per spin above this order, with the structure held.", "In the model this order is stable against every small turn, so no spiral, canting or other order lies lower.", "In one direction its order has next to no stiffness, since its layers or chains are hardly coupled or since couplings cancel, and a lone layer or chain of such spins never quite orders. So the Monte Carlo's figure is only an estimate: the temperature at which the order spreads across the finite sample that was simulated, or across one of its layers. Whether and where the real crystal orders would depend on its anisotropy and on quantum fluctuations, which are left out.", "The remaining notes are on the crystal's structure and ground state.", "The crystal's relaxation began in space group Pmn2_1 with 28 atoms in the primitive cell, and didn't keep that symmetry."]}, "run_times": {"this_property": ["r²SCAN+U+rVV10 single point, 13 runs (spin-polarised): from 19 s (56 atoms, 24 k-points) to 84 s (112 atoms, 12 k-points) on 16 vCPUs (AMD EPYC), summing to 11 min.", "UppASD, classical Heisenberg Monte Carlo temperature scan with the model's ground state and spin waves (4 spins and 24 couplings per cell, supercells of some thousands of spins): 29 s on 16 vCPUs (Intel Xeon).", "Together these used 3.0 vCPU-hours."]}}